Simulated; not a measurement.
{"formula": "CoNi9Pt2", "space_group": "P4/mmm", "property": "relaxed structure and formation energy", "method": {"name": "r²SCAN", "program": "dft", "known_error": "On magnetic metals in our tests, it missed measured formation enthalpies by 0.08 eV per atom and volumes by 2% on average. Its competing phases and elements may have used any of our builds. Put on one zero, their energies agreed within 0.13 meV per atom in nine of ten, but about one magnetic run in fifty ended in another state."}, "notes": ["A learned potential took the relaxation's first steps, and DFT finished it. No distortion of lower symmetry was looked for, except any that an order of spins or orbitals brings, so the crystal may be unstable against one.", "The values with spin–orbit coupling rest on a further run, with no atom moved and the spins started along c. All the others leave it out.", "The hull is built from a list of measured and predicted phases of these elements, in the same method. Most of those were relaxed by a learned potential and then loosely by DFT, which in a few left the potential's cell as it was.", "In our tests the cohesive energies of 22 transition metals missed by 0.4 eV per atom on average, and a compound carries its elements' errors in proportion.", "The states at the Fermi level are averaged over about 0.1 eV.", "A label such as Ni1 counts that element's sites, in the structure's order.", "The formation energy is relative to ferromagnetic fcc Co (lower in r²SCAN than its usual form), ferromagnetic fcc Ni and fcc Pt.", "Our list of phases has no other structure of this formula, so none was compared.", "r²SCAN puts the magnetic metals Cr, Fe and Co too low in energy beside many of their compounds, so one that has been made can seem unstable, most of all where that element is among its competing phases. In our tests, the formation energies of CoSb, Co₂P, Zr₂Co, HfCo₂, FeGe, FeSi and Cr₃Si lay about 0.1 to 0.2 eV per atom above measured ones, but those of Pt's alloys with Cr or Fe (CrPt₃, FePt, FePt₃ and Fe₃Pt) lay about as far below.", "r²SCAN can give a metal moments that are too large, or that the real one lacks, and can choose the wrong order."], "structure": {"cell": {"a": 3.603, "c": 10.601}, "sites": [["Co", "1a", 0, 0, 0], ["Ni", "1c", 0.5, 0.5, 0], ["Ni", "2e", 0, 0.5, 0.5], ["Ni", "2h", 0.5, 0.5, 0.3277], ["Ni", "4i", 0, 0.5, 0.1555], ["Pt", "2g", 0, 0, 0.3289]], "relaxed_in": "r²SCAN", "before_relaxation": {"source": "a calculated one from the Alexandria database", "space_group": "P4/mmm", "cell": {"a": 3.619, "c": 10.815}, "sites": [["Co", "1a", 0, 0, 0], ["Ni", "1c", 0.5, 0.5, 0], ["Ni", "2e", 0, 0.5, 0.5], ["Ni", "2h", 0.5, 0.5, 0.3274], ["Ni", "4i", 0, 0.5, 0.1566], ["Pt", "2g", 0, 0, 0.3298]]}}, "values": {"formation_energy_eV_per_atom": -0.056, "energy_above_hull_meV_per_atom": 9, "cohesive_energy_eV_per_atom": 4.89, "band_gap_eV": 0.0, "states_at_fermi_level_per_eV_per_atom": 1.18, "unenhanced_sommerfeld_coefficient_mJ_per_K2_per_mol_of_atoms": 2.78, "density_g_per_cm3": 11.79, "volume_Å3_per_atom": 11.47, "magnetic_order": "ferromagnetic", "kind_of_order_is_decided_in_this_method": true, "net_moment_μB_per_formula_unit": 9.75, "formation_energy_with_spin_orbit_eV_per_atom": -0.053, "band_gap_with_spin_orbit_eV": 0.0, "states_at_fermi_level_with_spin_orbit_per_eV_per_atom": 1.18, "dimensions_of_bonding": 3, "is_polar": false, "nearest_neighbours_Å": {"Co–Ni": 2.44, "Ni–Ni": 2.44, "Ni–Pt": 2.55}, "neighbours": {"Co": "12 Ni (8 at 2.44 and 4 at 2.55 Å) [cuboctahedron]", "Ni1": "8 Ni at 2.44 Å and 4 Co at 2.55 Å [cuboctahedron]", "Ni2": "8 Ni (4 at 2.55 and 4 at 2.57 Å) and 4 Pt at 2.56 Å [cuboctahedron]", "Ni3": "4 Pt at 2.55 Å and 8 Ni (4 at 2.56 and 4 at 2.57 Å) [cuboctahedron]", "Ni4": "2 Co at 2.44 Å, 8 Ni (2 at 2.44, 4 at 2.55 and 2 at 2.56 Å) and 2 Pt at 2.57 Å [cuboctahedron]", "Pt": "12 Ni (4 at 2.55, 4 at 2.56 and 4 at 2.57 Å) [cuboctahedron]"}, "shortest_distances_of_other_pairs_Å": {"Co–Pt": 3.49, "Co–Co": 3.6, "Pt–Pt": 3.6}, "lowest_mixture_of_other_formulas": [{"formula": "Ni3Pt", "space_group": "Pm-3m", "share_of_atoms": 0.574, "formation_energy_eV_per_atom": -0.09, "structure_is_from": "the Materials Project"}, {"formula": "CoNi8", "space_group": "I4/mmm", "share_of_atoms": 0.333, "formation_energy_eV_per_atom": -0.007, "structure_is_from": "Alexandria"}, {"formula": "Co2NiPt", "space_group": "Cmcm", "share_of_atoms": 0.093, "formation_energy_eV_per_atom": -0.117, "structure_is_from": "our own calculations"}], "energy_above_that_mixture_meV_per_atom": 9}, "notes_on_the_results": {"notes": ["The relaxed crystal is itself among the listed phases, one from Alexandria."]}, "run_times": {"relaxation_and_ground_state": ["The learned potential PET-OMat, first guess at the structure, which DFT may not use (12 atoms): 9 s on 4 vCPUs (AMD EPYC).", "r²SCAN single point, 19 runs (12 atoms): from 15 s (256 k-points, light settings) to 37 s (256 k-points, spin-polarised, light settings) on 4 vCPUs (AMD EPYC), summing to 8.0 min.", "r²SCAN single point, 9 runs (spin-polarised): from 15 s (12 atoms, 600 k-points) to 63 s (24 atoms, 128 k-points, light settings) on 16 vCPUs (AMD EPYC), summing to 6.2 min.", "r²SCAN relaxation, 2 runs (spin-polarised, 5 steps): 18 s (12 atoms, 288 k-points) and 43 s (24 atoms, 144 k-points) on 16 vCPUs (AMD EPYC).", "r²SCAN single point, 4 runs (24 atoms, 128 k-points, spin-polarised, light settings): 60 s to 3.0 min each on 16 vCPUs (AMD EPYC), summing to 7.2 min.", "r²SCAN single point with band energies (12 atoms, 784 k-points, bands at 164 k-points, spin-polarised): 28 s on 16 vCPUs (AMD EPYC).", "r²SCAN single point with density of states (12 atoms, 128 k-points, 1,024-point k-mesh for the density of states, spin-polarised): 16 s on 16 vCPUs (AMD EPYC).", "r²SCAN+SOC single point with density of states (12 atoms, 128 k-points, 1,024-point k-mesh for the density of states): 39 s on 16 vCPUs (AMD EPYC).", "Together these used 4.8 vCPU-hours."]}}